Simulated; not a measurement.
{"formula": "Ru2AlP", "space_group": "P4/mmm", "property": "electric field gradients and quadrupole couplings", "method": {"name": "r²SCAN", "program": "dft", "known_error": "In our tests on 74 crystals, 83 quadrupole couplings of various elements lay typically 10% from the measured ones, and within 25% four times in five, though small ones can be far off."}, "notes": ["The gradients are for atoms at rest. Vzz is the tensor's principal value of largest size. A coupling is the size of eQVzz/h, for the isotope's tabulated quadrupole moment Q (Stone, IAEA, INDC(NDS)-0833, 2021)."], "caution": "Some of these results are doubtful; see the notes after them.", "structure": {"cell": {"a": 2.924, "c": 5.952}, "sites": [["Ru", "2g", 0, 0, 0.2654], ["Al", "1c", 0.5, 0.5, 0], ["P", "1d", 0.5, 0.5, 0.5]], "relaxed_in": "r²SCAN", "starting_structure": "a calculated one from the Alexandria database"}, "values": {"sites": {"Ru": {"Vzz_1e21_V_per_m2": 0.58, "asymmetry": 0.0, "isotope": "101Ru", "quadrupole_coupling_size_MHz": 6.4, "highest_NQR_line_MHz": 1.92}, "Al": {"Vzz_1e21_V_per_m2": 0.66, "asymmetry": 0.0, "Vzz_axis": "along c", "isotope": "27Al", "quadrupole_coupling_size_MHz": 2.34, "highest_NQR_line_MHz": 0.702}, "P": {"Vzz_1e21_V_per_m2": 0.19, "asymmetry": 0.0}}}, "ground_state": {"method": "r²SCAN", "program": "dft", "energy_above_hull_meV_per_atom": 87, "magnetic_order": "none"}, "notes_on_the_results": {"notes": ["By Löwdin's projections, Al's p orbital along the axis of Vzz holds 0.70 electrons, and the two across it 0.74 each on average. These counts move charge from anions to cations, so they compare only between sites with like neighbours, and to about 0.03 electron. In our tests an imbalance of under 0.2 electron followed the gradient poorly.", "At Ru and P, a coarser mesh of k-points may change the gradient by up to a quarter, or by 0.04 × 10²¹ V/m² where it is small.", "The remaining notes are on the crystal's structure and ground state.", "Another structure of this formula, one built by analogy with a form of MgRu₂P, in space group Cmcm, lies 71 meV per atom below the crystal."]}, "run_times": {"this_property": ["r²SCAN single point with electric field gradients (4 atoms, 18,772 k-points): 11 s on 16 vCPUs (Intel Xeon).", "r²SCAN single point with electric field gradients (4 atoms, 7,744 k-points): 20 s on 4 vCPUs (Intel Xeon).", "r²SCAN single point (4 atoms, 4,046 k-points): 17 s on 4 vCPUs (Intel Xeon).", "Together these used 5.4 vCPU-minutes."]}}